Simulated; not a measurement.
{"formula": "Ca3Mg2Au2P4", "space_group": "P-3m1", "property": "Bader charges", "method": {"name": "r²SCAN, with Bader's analysis of the density", "program": "our DFT code", "known_error": "In our tests on over 100 crystals, our DFT code's and VASP's mean charges of an element differed by 0.01 e in the median, and by about 0.3 e at most, in perchlorates, where our DFT code's match a calculation with all the electrons."}, "notes": ["Sites are numbered by element in the order of the structure's list, and are given only where an element's atoms differ by 0.05 e or more.", "A Bader charge is not an oxidation state: in a salt it's usually smaller, and in an alloy it also counts how the atoms share the space.", "Our own script averages the atoms' charges, and gives any maximum of the density on a bond between two like atoms of a non-metal or metalloid to those atoms.", "Electrons between the atoms, as in an electride, count as an atom's unless the density has a maximum there.", "The values leave out spin–orbit coupling."], "caution": "The crystal's structure or ground state is in some doubt; see the notes after the results.", "structure": {"cell": {"a": 4.253, "c": 14.888}, "sites": [["Ca", "1a", 0, 0, 0], ["Ca", "2c", 0, 0, 0.266], ["Mg", "2d", "1/3", "2/3", 0.4369], ["Au", "2d", "1/3", "2/3", 0.8673], ["P", "2d", "1/3", "2/3", 0.1342], ["P", "2d", "1/3", "2/3", 0.6148]], "relaxed_in": "r²SCAN", "starting_structure": "a calculated one, made by putting other elements into a structure from the Materials Project or the Crystallography Open Database and relaxing it with the learned potential PET-OMat"}, "values": {"mean_charges_e": {"Ca": 1.48, "Mg": 1.61, "Au": -0.67, "P": -1.58}, "charges_of_unlike_sites_e": {"P1": -0.83, "P2": -2.33}, "mean_basin_volumes_Å3": {"Ca": 13.7, "Mg": 6.5, "Au": 25.1, "P": 32.2}}, "ground_state": {"method": "r²SCAN", "program": "our DFT code", "energy_above_hull_meV_per_atom": 2, "magnetic_order": "none"}, "notes_on_the_results": {"notes": ["The remaining notes are on the crystal's structure and ground state.", "The ground state's bands, in r²SCAN, touch or overlap only slightly, and that functional can close a real gap."]}, "run_times": {"this_property": ["Our DFT code, r²SCAN single point with Bader charges (11 atoms, 225 k-points): 15 s on 4 vCPUs (AMD EPYC)."]}}